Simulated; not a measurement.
{"formula": "NbMnSi", "space_group": "P-62m", "property": "a calculation that gave no result", "of": {"calculation": "magnetocrystalline anisotropy", "settings": {"functional": "r2SCAN", "self-consistent": false}}, "method": {"name": "magnetocrystalline anisotropy, for the crystal as relaxed in r²SCAN", "program": "dft"}, "notes": ["The remaining notes are on the crystal's structure and ground state.", "A real form can lie above another if it is made at high pressure or temperature. DFT can also misrank two forms, as r²SCAN puts rutile above anatase, and hcp Co above bcc.", "r²SCAN can give a metal moments that are too large, or that the real one lacks, and can choose the wrong order."], "caution": "The crystal's structure or ground state is in some doubt; see the notes after the results.", "structure": {"cell": {"a": 6.495, "c": 3.538}, "sites": [["Nb", "3f", 0.4112, 0, 0], ["Mn", "3g", 0.7503, 0, 0.5], ["Si", "1a", 0, 0, 0], ["Si", "2d", "1/3", "2/3", 0.5]], "relaxed_in": "r²SCAN", "starting_structure": "a measured one from the Crystallography Open Database"}, "ground_state": {"method": "r²SCAN", "program": "dft", "energy_above_hull_meV_per_atom": 11, "magnetic_order": "antiferromagnetic"}, "notes_on_the_results": {"notes": ["The anisotropy is not settled, since the spins' response to spin–orbit coupling comes out unstable. An unstable response may be the method's fault, or the calculated collinear order may be no minimum.", "The remaining notes are on the crystal's structure and ground state.", "The crystal lies 11 meV per atom above another structure of this formula, one built by analogy with a form of NbFeSi, in space group Pnma.", "In its magnetic order, a distortion shifts atoms by up to 0.02 Å, which is averaged out in the structure that is given."]}, "run_times": {"this_calculation": ["r²SCAN single point with force-theorem magnetic anisotropy, stopped by an error, 3 runs (18 atoms, 162 k-points, spin-polarised): 1.9 to 3.2 min each on 16 vCPUs, summing to 7.5 min."]}}